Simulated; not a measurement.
{"material": "amorphous SiO₂/largely crystalline HfO₂ with an oxide layer of V, at 10.9×10¹⁴ cations/cm²", "family": "thinner and thicker dipole layers between amorphous silica and largely crystalline hafnia", "design": {"dopant": "V", "codopant": null, "share": 50, "cations": 12}, "added_cations_1e14_per_cm2": {"V": 10.88}, "method": "Learned potentials made this structure. NEP89 quenched the two films, and PET-MAD relaxed them, and then, with every mass set to 25 u, melted the middle of the stack at 5000 K, held it at 3200 K for 4.5 ps, cooled it to 1400 K in 9 ps and then to 100 K, and relaxed it. r²SCAN at 500 eV (PAW, Γ point, dipole correction) then relaxed it for up to 12 steps, towards 0.12 eV/Å. Atoms tagged 0 stayed where the potentials put them, and those tagged 2 moved as one body. The undoped stacks' and crystalline oxides' values were calculated beforehand in the DFT code, with the same PAW files. A threshold shift is the vacuum step of a blank, which is the same stack with a layer of HfO₂, less this stack's. Each film's order is measured by the strongest Bragg peak of its outermost 12 cations, which is 1 in a perfect crystal. With only that many atoms, even a glass has a sizeable peak by chance. They are mostly atoms that are held during the melt, so either film can be less ordered nearer the layer. A cell counts only if a chain of bonds to oxygen joins the silica to the hafnia. By our own rule, a bond is within 1.25 times the sum of two covalent radii, or 3.1 Å for Ag, Cd, Hg, Tl, Pb, Bi and Po. This test wasn't applied to the blank's cells, or to those of the check against measurements. The blank's layer has as many cations as this one. What HSE06 adds to the blank is taken from a blank with eight.", "check_against_measurements": "At this dose the method failed its check. With La, Al and Y, mean shifts from the blank were 0.37 V off, where predicting no shift gives 0.29, though the three came out in the measured order. From the stack with no layer, which wasn't the check's zero, they were 0.20 V off. The measured values were interpolated or scaled from other doses, and the other elements and quantities are unchecked at this one. No measured shift was compared for V.", "limits": "There is no silicon channel, gate metal or fixed charge, and the layer was put at the interface by hand. The potentials have no explicit long-range electrostatics. PET-MAD's energies favour large dipoles more than r²SCAN's do, so it probably exaggerates differences between layers. The slab's free faces can set its gap. The melt's height is fixed by an assumed volume for each oxide, which the added thickness mostly repeats.", "zero_of_the_shifts": "The blank only adds HfO₂ to HfO₂, which should shift nothing, yet its vacuum step lies 0.41 ± 0.05 V from that of the stack with no layer, for an unknown cause. So the zero of these shifts is unsure by about that much, and those from the blank were mostly more negative than the measured ones.", "threshold_shift_of_all_cells_V": {"mean": -0.652, "standard_error": 0.079, "cells": 111, "mean_from_the_stack_with_no_layer": -0.259}, "r2SCAN": {"vacuum_step_hafnia_less_silica_eV": -0.234, "slab_gap_eV": 0.733, "highest_filled_state_shares": {"O": 0.94, "Si": 0.0, "Hf": 0.05, "V": 0.01}, "lowest_empty_state_shares": {"O": 0.27, "Si": 0.01, "Hf": 0.0, "V": 0.72}, "threshold_shift_V": -0.835, "largest_force_left_eV_per_angstrom": 0.089, "dopants": {"V": {"effective_coordination_number": 3.85, "oxygen_bond_angstrom": 1.715, "share_of_its_oxygens_on_Si": 0.15, "share_of_its_oxygens_on_Hf": 0.41}}, "strongest_Bragg_peak_of_the_outermost": {"Hf": 1.0, "Si": 0.58}, "fewest_bonds_to_cut_to_part_the_films": 4, "Si_O_Si_bridges": 45, "oxygens_on_one_Si": 6, "O_O_bonds": 0}, "HSE06_on_that_structure": {"vacuum_step_hafnia_less_silica_eV": -0.234, "slab_gap_eV": 1.723}, "structure_from_the_learned_potentials": {"cell_angstrom": [10.5, 10.5, 32.0], "elements": "O O Si O Si O Si O O O O Si O Si O O Si O O O O O O Si O O O O Si O O O Si Si Si O O Si O O Si O Si O O Si Si O O Si O Si Si O Si Si O O O O O O O O O O O Si O O Si Si O O Hf Hf O O O Hf Hf O O O O Hf Hf O Hf O Hf Hf O O O O O O O Hf Hf O O O O O O O O O Hf Hf O O O Hf Hf O O Hf O Hf O O O O Hf O Hf Hf O Hf Hf O O O O O Hf O Hf O O O O V O O O O O O O V O O V V O O V V O V O V O O O O O V O O O V O O O O O O V O V O", "tags": "000011001110110101010000001100001000010110110011101011110100011001001010111221221112122122212111212211112111122112121222212221112221122212121221111111111111111111111111111111111111111111", "positions_angstrom": [[2.664, 7.051, 7.598], [5.564, 3.476, 8.069], [6.219, 0.589, 7.099], [2.446, 10.055, 9.009], [4.415, 4.268, 11.96], [7.137, 10.105, 10.43], [6.163, 3.412, 6.569], [1.375, 8.033, 5.565], [7.9, 9.266, 12.83], [6.754, 6.688, 10.175], [9.327, 6.817, 9.985], [8.824, 4.387, 7.387], [5.083, 5.743, 11.92], [6.392, 2.106, 12.26], [7.292, 1.156, 8.211], [10.277, 8.98, 14.415], [5.41, 6.345, 6.075], [4.134, 7.129, 9.934], [6.736, 7.254, 5.766], [0.238, 10.315, 10.212], [0.376, 8.959, 7.817], [8.032, 5.595, 8.067], [9.531, 3.603, 8.627], [0.558, 3.048, 8.649], [3.46, 4.846, 8.648], [6.916, 9.828, 6.365], [5.342, 3.216, 12.807], [6.493, 2.113, 10.633], [0.179, 8.973, 6.218], [4.008, 6.889, 5.381], [3.392, 2.081, 8.67], [5.607, 4.732, 5.752], [1.773, 5.614, 12.614], [7.649, 8.38, 6.557], [3.836, 6.4, 8.525], [9.908, 4.815, 6.246], [5.872, 1.86, 6.102], [10.411, 1.311, 10.702], [5.21, 6.528, 7.674], [1.223, 7.89, 9.965], [9.3, 2.027, 13.403], [7.77, 8.082, 8.167], [5.391, 7.023, 10.974], [0.868, 5.609, 11.254], [9.162, 8.438, 5.919], [3.307, 0.58, 8.047], [7.964, 6.806, 9.128], [0.718, 5.398, 13.893], [5.444, 4.91, 15.471], [0.934, 4.253, 6.141], [2.92, 4.48, 12.577], [4.21, 3.451, 8.933], [7.455, 1.09, 9.812], [6.014, 0.548, 12.631], [1.053, 9.314, 9.237], [6.597, 9.689, 11.909], [0.987, 2.714, 5.519], [4.347, 3.556, 10.531], [1.383, 4.032, 7.67], [1.86, 5.415, 5.508], [4.829, 0.07, 7.795], [0.861, 2.553, 10.17], [8.929, 1.562, 10.167], [2.594, 0.757, 6.592], [7.766, 3.491, 6.587], [7.869, 2.51, 12.843], [0.278, 0.039, 5.712], [2.464, 6.873, 5.978], [5.579, 8.439, 11.766], [0.528, 1.597, 7.901], [0.167, 7.038, 10.84], [1.073, 1.298, 6.371], [1.998, 4.865, 21.461], [2.204, 2.127, 21.865], [8.754, 5.076, 22.516], [2.513, 8.644, 26.198], [1.043, 8.646, 24.804], [7.448, 5.163, 20.792], [9.014, 8.655, 24.597], [2.515, 1.642, 26.197], [8.845, 8.554, 22.51], [10.261, 10.353, 22.952], [7.532, 8.663, 20.811], [1.368, 10.395, 26.619], [0.985, 5.741, 18.862], [2.514, 5.14, 26.195], [10.431, 3.393, 25.082], [3.11, 3.553, 15.263], [7.768, 5.145, 26.182], [3.812, 6.892, 26.568], [5.177, 6.894, 25.092], [5.102, 8.612, 18.569], [3.811, 10.393, 26.573], [5.048, 10.155, 22.947], [2.303, 10.344, 23.324], [7.647, 6.844, 22.61], [9.014, 1.644, 24.6], [4.921, 8.768, 20.732], [1.046, 5.142, 24.799], [5.175, 10.394, 25.095], [3.642, 5.34, 22.507], [8.41, 4.801, 15.017], [2.39, 7.164, 22.456], [10.187, 6.857, 22.941], [3.76, 8.648, 24.612], [4.397, 8.182, 16.686], [4.902, 7.035, 22.834], [6.826, 6.648, 13.77], [4.84, 3.664, 22.929], [6.29, 8.645, 24.799], [5.178, 3.393, 25.092], [0.675, 3.341, 21.007], [10.146, 3.372, 22.87], [6.292, 1.642, 24.805], [0.026, 1.372, 21.133], [10.433, 6.894, 25.081], [0.885, 6.74, 21.168], [9.065, 6.897, 26.55], [6.621, 10.392, 26.617], [7.767, 8.645, 26.184], [9.018, 5.146, 24.597], [6.169, 6.931, 21.09], [1.367, 3.394, 26.619], [9.063, 10.397, 26.56], [3.764, 1.641, 24.611], [8.87, 0.509, 17.81], [3.535, 8.891, 22.486], [8.972, 8.11, 18.213], [7.769, 1.643, 26.188], [10.429, 10.397, 25.085], [3.812, 3.389, 26.568], [6.278, 10.364, 21.365], [8.903, 1.444, 22.417], [6.292, 5.145, 24.798], [6.622, 3.397, 26.613], [1.37, 6.891, 26.613], [8.66, 5.248, 18.048], [9.062, 3.396, 26.553], [9.076, 9.742, 19.503], [3.764, 5.14, 24.612], [5.919, 3.414, 21.266], [1.046, 1.645, 24.803], [6.623, 6.896, 26.612], [7.675, 10.332, 22.885], [10.335, 1.453, 12.313], [8.766, 6.777, 17.222], [2.317, 9.946, 20.937], [2.376, 8.85, 14.778], [0.533, 10.083, 18.956], [5.978, 6.988, 19.092], [3.436, 9.883, 18.577], [7.8, 9.363, 15.697], [3.292, 4.715, 17.684], [1.304, 8.53, 13.218], [1.464, 3.169, 19.052], [10.423, 7.832, 12.225], [10.203, 4.679, 15.074], [1.553, 4.473, 18.032], [10.104, 8.439, 20.871], [7.635, 3.182, 22.346], [8.137, 4.229, 19.39], [8.755, 9.63, 14.308], [2.365, 7.109, 12.802], [6.933, 5.774, 15.074], [1.823, 9.745, 12.385], [1.97, 9.196, 19.038], [7.212, 6.902, 16.404], [6.762, 3.372, 19.133], [6.743, 1.441, 16.411], [9.945, 6.56, 16.067], [4.879, 5.245, 20.927], [7.447, 0.15, 17.004], [8.982, 0.831, 14.451], [5.47, 1.581, 20.861], [2.182, 7.708, 19.829], [2.817, 7.912, 16.097], [10.097, 3.131, 14.276], [1.752, 8.259, 17.344], [8.13, 0.665, 20.608], [9.323, 3.139, 19.775], [0.526, 4.228, 16.512], [2.812, 6.231, 15.508], [1.525, 0.574, 22.008], [6.572, 9.889, 18.384], [3.75, 4.8, 15.972], [10.032, 5.208, 20.981]]}, "structure_after_r2SCAN": {"cell_angstrom": [10.5, 10.5, 32.0], "elements": "O O Si O Si O Si O O O O Si O Si O O Si O O O O O O Si O O O O Si O O O Si Si Si O O Si O O Si O Si O O Si Si O O Si O Si Si O Si Si O O O O O O O O O O O Si O O Si Si O O Hf Hf O O O Hf Hf O O O O Hf Hf O Hf O Hf Hf O O O O O O O Hf Hf O O O O O O O O O Hf Hf O O O Hf Hf O O Hf O Hf O O O O Hf O Hf Hf O Hf Hf O O O O O Hf O Hf O O O O V O O O O O O O V O O V V O O V V O V O V O O O O O V O O O V O O O O O O V O V O", "tags": "000011001110110101010000001100001000010110110011101011110100011001001010111221221112122122212111212211112111122112121222212221112221122212121221111111111111111111111111111111111111111111", "positions_angstrom": [[2.664, 7.051, 7.598], [5.564, 3.476, 8.069], [6.219, 0.589, 7.099], [2.446, 10.055, 9.009], [4.442, 4.224, 11.961], [7.176, 10.063, 10.463], [6.163, 3.412, 6.569], [1.375, 8.033, 5.565], [7.84, 9.131, 12.898], [6.755, 6.672, 10.166], [9.332, 6.821, 10.018], [8.824, 4.387, 7.387], [5.104, 5.703, 11.923], [6.398, 2.034, 12.276], [7.292, 1.156, 8.211], [10.145, 8.692, 14.582], [5.41, 6.345, 6.075], [4.13, 7.106, 9.944], [6.736, 7.254, 5.766], [0.278, 10.288, 10.251], [0.376, 8.959, 7.817], [8.032, 5.595, 8.067], [9.531, 3.603, 8.627], [0.558, 3.048, 8.649], [3.46, 4.846, 8.648], [6.916, 9.828, 6.365], [5.365, 3.166, 12.803], [6.52, 2.062, 10.651], [0.179, 8.973, 6.218], [4.008, 6.889, 5.381], [3.392, 2.081, 8.67], [5.607, 4.732, 5.752], [1.76, 5.488, 12.673], [7.649, 8.38, 6.557], [3.836, 6.4, 8.525], [9.908, 4.815, 6.246], [5.872, 1.86, 6.102], [10.422, 1.289, 10.705], [5.21, 6.528, 7.674], [1.215, 7.871, 10.0], [9.29, 1.865, 13.456], [7.77, 8.082, 8.167], [5.393, 6.982, 10.974], [0.861, 5.565, 11.305], [9.162, 8.438, 5.919], [3.307, 0.58, 8.047], [7.979, 6.805, 9.135], [0.788, 5.142, 13.98], [5.554, 4.577, 15.752], [0.934, 4.253, 6.141], [2.942, 4.396, 12.563], [4.21, 3.451, 8.933], [7.472, 1.046, 9.816], [5.996, 0.48, 12.633], [1.061, 9.288, 9.249], [6.6, 9.627, 11.93], [0.987, 2.714, 5.519], [4.389, 3.537, 10.521], [1.383, 4.032, 7.67], [1.86, 5.415, 5.508], [4.829, 0.07, 7.795], [0.858, 2.544, 10.171], [8.953, 1.519, 10.128], [2.594, 0.757, 6.592], [7.766, 3.491, 6.587], [7.864, 2.38, 12.907], [0.278, 0.039, 5.712], [2.464, 6.873, 5.978], [5.569, 8.392, 11.771], [0.528, 1.597, 7.901], [0.174, 7.01, 10.901], [1.073, 1.298, 6.371], [2.176, 4.233, 21.709], [2.349, 1.498, 22.148], [8.93, 4.446, 22.796], [2.67, 8.004, 26.487], [1.2, 8.007, 25.093], [7.63, 4.542, 21.043], [9.171, 8.015, 24.886], [2.672, 1.002, 26.486], [8.984, 7.91, 22.802], [10.446, 9.74, 23.231], [7.685, 8.038, 21.072], [1.525, 9.756, 26.907], [1.092, 5.122, 18.971], [2.672, 4.5, 26.484], [10.588, 2.754, 25.371], [3.273, 3.2, 15.176], [7.925, 4.506, 26.471], [3.97, 6.253, 26.856], [5.334, 6.255, 25.381], [5.189, 7.995, 18.837], [3.968, 9.754, 26.862], [5.211, 9.507, 23.224], [2.468, 9.73, 23.638], [7.795, 6.209, 22.865], [9.171, 1.005, 24.889], [5.055, 8.131, 21.01], [1.203, 4.503, 25.088], [5.332, 9.754, 25.383], [3.807, 4.702, 22.797], [8.489, 4.531, 15.238], [2.548, 6.53, 22.739], [10.338, 6.216, 23.221], [3.917, 8.008, 24.901], [4.456, 7.765, 16.915], [5.055, 6.403, 23.109], [6.858, 6.338, 13.993], [4.994, 3.029, 23.2], [6.447, 8.006, 25.087], [5.336, 2.754, 25.38], [0.833, 2.727, 21.258], [10.306, 2.76, 23.132], [6.449, 1.003, 25.094], [0.171, 0.773, 21.422], [10.59, 6.255, 25.369], [1.048, 6.115, 21.477], [9.222, 6.258, 26.839], [6.779, 9.753, 26.905], [7.924, 8.006, 26.472], [9.175, 4.507, 24.886], [6.305, 6.302, 21.352], [1.524, 2.755, 26.907], [9.22, 9.758, 26.849], [3.921, 1.002, 24.9], [8.992, -0.15, 18.08], [3.698, 8.248, 22.809], [9.156, 7.482, 18.481], [7.926, 1.004, 26.477], [10.586, 9.758, 25.374], [3.969, 2.75, 26.856], [6.423, 9.72, 21.648], [9.052, 0.826, 22.716], [6.449, 4.506, 25.086], [6.78, 2.758, 26.902], [1.527, 6.252, 26.902], [8.715, 4.698, 18.218], [9.219, 2.756, 26.842], [9.224, 9.134, 19.803], [3.921, 4.501, 24.9], [6.083, 2.779, 21.557], [1.203, 1.006, 25.092], [6.781, 6.257, 26.9], [7.846, 9.693, 23.158], [10.315, 1.39, 12.313], [8.905, 6.225, 17.433], [2.418, 9.278, 21.274], [2.256, 8.464, 15.071], [0.671, 9.505, 19.269], [6.09, 6.382, 19.34], [3.537, 9.302, 18.916], [7.696, 9.165, 15.791], [3.35, 4.049, 17.758], [1.264, 8.357, 13.465], [1.522, 2.56, 19.253], [10.436, 7.752, 12.311], [10.345, 4.424, 15.248], [1.629, 3.831, 18.177], [10.252, 7.813, 21.164], [7.793, 2.561, 22.629], [8.228, 3.647, 19.601], [8.665, 9.424, 14.418], [2.336, 6.977, 12.936], [7.016, 5.452, 15.29], [1.782, 9.646, 12.752], [2.105, 8.625, 19.454], [7.399, 6.593, 16.62], [6.847, 2.792, 19.395], [6.89, 1.078, 16.966], [10.148, 6.06, 16.259], [5.05, 4.616, 21.214], [7.496, -0.331, 17.349], [8.98, 0.613, 14.448], [5.652, 0.947, 21.153], [2.321, 7.057, 20.084], [2.862, 7.488, 16.334], [10.079, 2.931, 14.362], [1.871, 7.696, 17.633], [8.294, 0.039, 20.888], [9.409, 2.573, 20.02], [0.681, 3.73, 16.584], [2.894, 5.814, 15.71], [1.656, -0.043, 22.348], [6.643, 9.294, 18.673], [3.826, 4.359, 16.081], [10.215, 4.589, 21.25]]}, "notes_on_the_results": {"note": "This is one small cell. Its step scatters from cell to cell by 0.6 to 1.2 V, depending on the layer, so only the mean of many is a prediction. A state's shares are as the DFT code divides it among the atoms, and another division would give other shares. In 27 of the 111 cells in the mean, cutting 3 bonds or fewer would part the two films. The other 84 have a mean shift of −0.61 ± 0.08 V."}, "run_times": ["melt and quench of 2 cells with the learned potential PET-MAD, 64 runs (186 atoms): 2,496 to 8,073 s each on 4 vCPUs (AMD EPYC, Intel Xeon).", "r²SCAN relaxation, 127 runs (186 atoms): 136 to 1,476 s each on 16 vCPUs (AMD EPYC, Intel Xeon).", "HSE06 single point, 4 runs (186 atoms): 783 to 1,793 s each on 16 vCPUs (AMD EPYC, Intel Xeon)."]}